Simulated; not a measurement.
{"formula": "Au3InGaSn", "space_group": "P2_1/m", "property": "relaxed structure and formation energy", "method": {"name": "r²SCAN", "program": "dft", "known_error": "On alloys and other crystals with few anions or none in our tests, it missed measured formation enthalpies by 0.05 eV per atom and volumes by 1.5% on average. Its competing phases and elements may have used any of our builds. Put on one zero, their energies agreed within 0.13 meV per atom in nine of ten, but about one magnetic run in fifty ended in another state."}, "notes": ["The values with spin–orbit coupling rest on a further run, with no atom moved. All the others leave it out.", "The hull is built from a list of measured and predicted phases of these elements, in the same method. Most of those were relaxed by a learned potential and then loosely by DFT, which in a few left the potential's cell as it was.", "In our tests the cohesive energies of 22 transition metals missed by 0.4 eV per atom on average, and a compound carries its elements' errors in proportion.", "The states at the Fermi level are averaged over about 0.1 eV.", "A label such as Au1 counts that element's sites, in the structure's order.", "Our list of phases has no other structure of this formula, so none was compared.", "r²SCAN puts grey tin, the reference for Sn, about 0.1 eV per atom too far below white tin, the metal (against the real difference in Mehl et al., arXiv:2010.07168). So a metal's formation energy can be about 0.1 eV too high for each Sn atom, as our fit to measured intermetallics also finds, with a wide scatter. That changes its energy above the hull only where elemental Sn is a competing phase."], "structure": {"cell": {"a": 7.764, "b": 3.893, "c": 8.128, "beta": 93.91}, "sites": [["Au", "2e", 0.1071, 0.25, 0.2068], ["Au", "2e", 0.3817, 0.25, 0.9279], ["Au", "2e", 0.7465, 0.25, 0.5537], ["In", "2e", 0.4788, 0.25, 0.3004], ["Ga", "2e", 0.8316, 0.25, 1.0023], ["Sn", "2e", 0.1305, 0.25, 0.6611]], "relaxed_in": "r²SCAN", "before_relaxation": {"source": "a calculated one from the Alexandria database", "space_group": "P2_1/m", "cell": {"a": 7.715, "b": 4.187, "c": 7.796, "beta": 91.66}, "sites": [["Au", "2e", 0.0921, 0.25, 0.2136], ["Au", "2e", 0.3845, 0.25, 0.9295], ["Au", "2e", 0.743, 0.25, 0.5687], ["In", "2e", 0.483, 0.25, 0.3029], ["Ga", "2e", 0.8229, 0.25, 0.9902], ["Sn", "2e", 0.1352, 0.25, 0.6534]]}}, "values": {"formation_energy_eV_per_atom": -0.182, "energy_above_hull_meV_per_atom": 33, "cohesive_energy_eV_per_atom": 3.31, "band_gap_eV": 0.0, "states_at_fermi_level_per_eV_per_atom": 0.3, "unenhanced_sommerfeld_coefficient_mJ_per_K2_per_mol_of_atoms": 0.71, "density_g_per_cm3": 12.12, "volume_Å3_per_atom": 20.42, "magnetic_order": "none", "formation_energy_with_spin_orbit_eV_per_atom": -0.19, "band_gap_with_spin_orbit_eV": 0.0, "states_at_fermi_level_with_spin_orbit_per_eV_per_atom": 0.3, "dimensions_of_bonding": 3, "is_polar": false, "nearest_neighbours_Å": {"Au–Ga": 2.62, "Au–In": 2.82, "Au–Sn": 2.82}, "neighbours": {"Au1": "3 Ga (1 at 2.62 and 2 at 2.65 Å), 2 Au at 2.93 Å, 1 In at 2.93 Å and 2 Sn at 2.93 Å", "Au2": "2 Ga at 2.64 Å, 1 Sn at 2.82 Å, 2 Au at 2.87 Å and 3 In (2 at 2.95 and 1 at 3.07 Å)", "Au3": "3 Sn (2 at 2.82 and 1 at 3.05 Å), 3 In (1 at 2.82 and 2 at 2.92 Å) and 2 Au at 2.93 Å", "In": "7 Au at 2.82 to 3.07 Å", "Ga": "5 Au (1 at 2.62, 2 at 2.64 and 2 at 2.65 Å), 2 Ga at 3.26 Å and 2 Sn at 3.35 Å", "Sn": "6 Au (3 at 2.82, 2 at 2.93 and 1 at 3.05 Å) and 2 Ga at 3.35 Å"}, "shortest_distances_of_other_pairs_Å": {"In–Sn": 3.6, "Sn–Sn": 3.75, "In–Ga": 3.78, "In–In": 3.78}, "lowest_mixture_of_other_formulas": [{"formula": "Au2InSn", "space_group": "P2_1/m", "share_of_atoms": 0.667, "formation_energy_eV_per_atom": -0.214, "structure_is_from": "Alexandria"}, {"formula": "AuGa", "space_group": "Pnma", "share_of_atoms": 0.333, "formation_energy_eV_per_atom": -0.219, "structure_is_from": "the Materials Project"}], "energy_above_that_mixture_meV_per_atom": 33}, "notes_on_the_results": {"notes": ["DFT reaches this structure both by itself and after a learned potential has taken the relaxation's first steps. No distortion of lower symmetry was looked for, except any that an order of spins or orbitals brings, so the crystal may be unstable against one.", "The formation energy is relative to fcc Au, tetragonal In, α-Ga and grey Sn.", "No lower state came from starting with parallel spins."]}, "run_times": {"relaxation_and_ground_state": ["The learned potential PET-MAD, first guess at the structure, which DFT may not use (12 atoms): 10 s on 4 vCPUs (Intel Xeon).", "r²SCAN single point, 3 runs (12 atoms): from 15 s (36 k-points, spin-polarised) to 16 s (40 k-points, spin-polarised) on 4 vCPUs (AMD EPYC), summing to 46 s.", "r²SCAN single point, 3 runs (12 atoms): from 10 s (144 k-points, spin-polarised, light settings) to 17 s (378 k-points) on 16 vCPUs, summing to 42 s.", "r²SCAN relaxation, 5 runs (12 atoms): from 8 s (72 k-points, 4 steps) to 31 s (378 k-points, 7 steps) on 16 vCPUs (AMD EPYC), summing to 98 s.", "r²SCAN single point with band energies (12 atoms, 192 k-points, bands at 265 k-points): 20 s on 16 vCPUs (AMD EPYC).", "r²SCAN single point with density of states (12 atoms, 72 k-points, 576-point k-mesh for the density of states): 18 s on 16 vCPUs (AMD EPYC).", "r²SCAN+SOC single point with density of states (12 atoms, 72 k-points, 576-point k-mesh for the density of states): 59 s on 16 vCPUs (AMD EPYC).", "Together these used 67 vCPU-minutes."]}}